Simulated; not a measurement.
{"formula": "CoPSe", "space_group": "Pbca", "property": "elastic stiffness", "method": {"name": "r²SCAN, from the stresses under strains of about 1% with the atoms relaxed, at 0 K", "program": "dft", "known_error": "In our tests of r²SCAN on semiconductors and insulators without moments, the bulk modulus was typically 6% from the measured one (167 crystals), and the shear modulus 4%, mostly too high (57)."}, "notes": ["The constants are the independent ones, in Voigt's notation, with x along a and y in the plane of a and b.", "The first three moduli are a polycrystal's, as Hill's means of Reuss's and Voigt's bounds, and they give the sound speeds and the Debye temperature. The hydrostatic bulk modulus is a single crystal's, in the limit of zero pressure. The minimum conductivity is Cahill's estimate of what vibrations alone would carry in the same solid fully disordered, at high temperature, and isn't the crystal's.", "An elastically stable crystal can still have unstable vibrations."], "values": {"bulk_modulus_GPa": 138, "shear_modulus_GPa": 113, "young_modulus_GPa": 267, "poisson_ratio": 0.18, "elastically_stable": true, "elastic_constants_GPa": {"C11": 349, "C12": 44.3, "C13": 46.9, "C22": 317, "C23": 41.1, "C33": 310, "C44": 88.8, "C55": 101, "C66": 105}, "density_g_per_cm3": 6.35, "hydrostatic_bulk_modulus_GPa": 138, "bulk_modulus_bounds_GPa": [138, 138], "shear_modulus_bounds_GPa": [111, 115], "universal_anisotropy_index": 0.18, "bulk_over_shear_modulus": 1.22, "young_moduli_along_x_y_z_GPa": [337, 308, 300], "linear_compressibilities_along_x_y_z_per_TPa": [2.2, 2.51, 2.56], "longitudinal_sound_speed_km_per_s": 6.74, "transverse_sound_speed_km_per_s": 4.22, "mean_sound_speed_km_per_s": 4.65, "debye_temperature_K": 565, "minimum_lattice_thermal_conductivity_W_per_m_K": 1.4}, "measured": ["Measured: density 6.39 g/cm³ (pararammelsbergite type, 298 K, X-ray density)."], "structure": {"cell": {"a": 5.577, "b": 5.659, "c": 11.191}, "sites": [["Co", "8c", 0.0135, 0.1787, 0.1198], ["P", "8c", 0.1264, 0.6807, 0.5648], ["Se", "8c", 0.1184, 0.0703, 0.3237]], "relaxed_in": "r²SCAN", "starting_structure": "a calculated one from the Materials Project"}, "ground_state": {"method": "r²SCAN", "program": "dft", "energy_above_hull_meV_per_atom": 0, "magnetic_order": "none"}, "notes_on_the_results": {"notes": ["The remaining notes are on the crystal's structure and ground state.", "At its size, the gap in r²SCAN is typically 20 to 40% too narrow, by our tests, and can be under half the real one."]}, "run_times": {"this_property": ["r²SCAN relaxation in a fixed cell for the elastic constants, 6 runs (24 atoms, 144 k-points, 4 steps): 33 to 74 s each on 16 vCPUs (AMD EPYC), summing to 4.8 min."]}}